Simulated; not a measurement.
{"formula": "Y3Mg3RhAl2", "space_group": "P-62m", "property": "optical response and colour of a metal", "method": {"name": "r²SCAN", "program": "dft", "known_error": "In our tests on 21 metals, its reflectance near 633 nm missed the measured one by 4 percentage points in the median, but by 19 to 28 in copper, TiN and AuAl₂, and in an earlier test by 38 in VN."}, "notes": ["The spectrum is that of independent particles, without local fields or spin–orbit coupling. The free electrons' damping isn't calculated, but taken as 0.1 eV. The transitions between bands are smeared by 0.1 eV, and their lifetimes, which would smooth peaks and dips, are left out.", "A reflectance is a flat surface's at normal incidence, and the colour is that of its mirror reflection in daylight. They and ε are means over polarisations. The film is free-standing and has that mean ε, and the sunlight is AM1.5G. The sphere is far smaller than the wavelength, and a value for a range is a mean over photon energy.", "The lowest plasmon is taken as the first energy at which ε₁ rises through zero with an ε₂ under 2, or under 5 if that zero is sharp. The strongest peak of energy loss can lie far higher. Over 8 eV ε₁ often grazes zero, so the plasmon can be many eV wide, and another zero could have counted. Its energy hasn't been tested against measurement."], "structure": {"cell": {"a": 7.367, "c": 4.371}, "sites": [["Y", "3f", 0.4032, 0, 0], ["Mg", "3g", 0.7659, 0, 0.5], ["Rh", "1a", 0, 0, 0], ["Al", "2d", "1/3", "2/3", 0.5]], "relaxed_in": "r²SCAN", "starting_structure": "a calculated one from the Open Quantum Materials Database"}, "values": {"unscreened_plasma_energy_of_free_electrons_eV": 3.33, "least_unscreened_plasma_energy_over_polarisations_eV": 3.06, "polarisation_of_plasmon_and_onset": "along c", "lowest_plasmon_eV": 12.9, "interband_onset_eV": null, "reflectance_percent": {"450 nm": 45, "550 nm": 66, "633 nm": 62, "650 nm": 62}, "permittivity_at_633_nm": {"ε1": -7.2, "ε2": 22}, "interband_ε2": {"0.5 eV": 60, "0.75 eV": 37, "1 eV": 35, "1.25 eV": 26, "1.5 eV": 20, "2 eV": 21, "3 eV": 8.8, "5 eV": 6.2}, "plasmonic_quality_−ε1/ε2_at_633_nm": 0.33, "colour_CIELAB": {"L*": 83, "a*": -4, "b*": 16, "C*": 16}, "sunlight_absorbed_by_an_opaque_piece_percent": 40, "daylight_through_a_10_nm_film_percent": 30, "width_of_hyperbolic_range_eV": 0.0, "absorption_of_a_small_sphere_in_water_um2_per_um3": {"400 to 700 nm": 23, "700 to 1350 nm": 5.9}, "mean_interband_ε2_from_800_to_2500_nm": 34}, "ground_state": {"method": "r²SCAN", "program": "dft", "energy_above_hull_meV_per_atom": 53, "magnetic_order": "none"}, "notes_on_the_results": {"notes": ["The free electrons' plasma energy is 3.33 eV (3.1 across c and 3.8 along c). The plasmon is given for light polarised along c, where the crystal conducts best. That polarisation's ε₁ first rises through zero at 1.69 eV, but with an ε₂ of 14 that is too damped to count as a plasmon. The lowest zero that is sharp, or has little loss, is the plasmon at 12.90 eV.", "For light polarised along c, the ε₂ of the transitions between bands is already over 1 at 0.3 eV, the lowest energy that is looked at, so no onset is given. A clear window, in which it stays under 1 just above the plasmon, is looked for only where the plasmon lies under 5 eV.", "At 633 nm, depending on the polarisation, it reflects 65% across c and 58% along c, a contrast of 6 points by the unrounded values.", "Between 0.5 and 5 eV, a small sphere of it in water absorbs with its most prominent peak at 4.06 eV, where its cross-section for each volume is 67 μm² per μm³ and ε is −1.6 + 4.9i for the polarisation that absorbs most. The sphere's plasmon needs ε₁ near −3.5 and a small ε₂.", "From 3.29 eV to 3.81 eV, ε₁ is negative for one polarisation and positive for another, and that is the widest of several such stretches. But to count as hyperbolic it has to be larger in size than ε₂ in both, and no such range is 0.05 eV wide. Within that stretch it comes nearest at 3.52 eV, where ε is −3.4 + 7.9i across c and 3.2 + 8.5i along c."]}, "run_times": {"this_property": ["r²SCAN single point with independent-particle optics (9 atoms, 360 k-points, 123 bands, k·p interpolation between the k-points): 80 s on 4 vCPUs (AMD EPYC)."]}}